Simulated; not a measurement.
{"formula": "Se", "space_group": "C2/m", "property": "effective masses", "method": {"name": "r²SCAN+rVV10 without spin–orbit coupling or phonons, as the bare bands' conductivity masses, averaged over each edge's carriers at 300 K", "program": "The DFT code and BoltzTraP2 26.3.1", "known_error": "In our tests against HSE06 with spin–orbit coupling, r²SCAN's mean masses were 8% off for the electrons of 12 semiconductors and 13% off for the holes of nine, which were mostly too light."}, "notes": ["The layers lie in the bc plane.", "A carrier's mass is the harmonic mean over directions.", "The distance to the next band is the least at one k-point, among the states within 0.1 eV of the edge.", "Coordinates of k are in the reciprocal axes of the conventional cell."], "caution": "The crystal's structure or ground state is in some doubt; see the notes after the results.", "structure": {"cell": {"a": 8.136, "b": 3.72, "c": 5.059, "beta": 92.78}, "sites": [["Se", "2a", 0, 0, 0], ["Se", "4i", 0.395, 0, 0.3303]], "relaxed_in": "r²SCAN+rVV10", "starting_structure": "a calculated one from the Alexandria database"}, "values": {"electron_mass_mₑ": 0.3, "electron_masses_by_direction_mₑ": {"along b": 0.23, "at 3° from [10−1]": 0.28, "at 28° from the normal to the ab plane": 0.44}, "electron_mass_within_layers_mₑ": 0.29, "electron_density_of_states_mass_mₑ": 0.83, "effective_density_of_conduction_states_at_300_K_per_cm3": 1.9e+19, "conduction_bottom_at": "near k = (0.4, 0, −0.2)", "distance_to_the_next_conduction_band_eV": 0.14, "hole_mass_mₑ": 0.14, "hole_masses_by_direction_mₑ": {"at 15° from c": 0.091, "along b": 0.099, "at 15° from the normal to the bc plane": 1.4}, "hole_mass_within_layers_mₑ": 0.098, "hole_density_of_states_mass_mₑ": 1.3, "effective_density_of_valence_states_at_300_K_per_cm3": 3.6e+19, "valence_top_at": "near k = (0.82, 0.19, 0.26)", "distance_to_the_next_valence_band_eV": 0.35}, "measured": ["Measured on Se (trigonal, P3121): hole mass 1.4 m_e (density-of-states)."], "ground_state": {"method": "r²SCAN+rVV10", "program": "dft", "energy_above_hull_meV_per_atom": 86, "magnetic_order": "none"}, "notes_on_the_results": {"notes": ["The remaining notes are on the crystal's structure and ground state.", "Another structure of this formula, a measured one (COD 9008579) in space group P3_221, whose strongest bonds, judged by their lengths, form chains, lies 86 meV per atom below the crystal.", "At its size, the gap in r²SCAN+rVV10 is typically 20 to 40% too narrow, by our tests, and can be under half the real one."]}, "run_times": {"this_property": ["r²SCAN+rVV10 single point with band energies, 6 runs (3 atoms, 288 k-points): from 4 s (bands at 2 k-points) to 10 s (bands at 205 k-points) on 4 vCPUs (AMD EPYC), summing to 46 s.", "BoltzTraP2, band interpolation and Boltzmann transport (3 atoms, 4 bands, 713 irreducible k-points): 12 s on 4 vCPUs (Intel Xeon).", "Together these used 3.9 vCPU-minutes."]}}